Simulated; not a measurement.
{"material": "EuSi₂ on β-Ga₂O₃(001)", "family": "contacts to zinc oxide and gallium oxide", "design": {"semiconductor": "beta-Ga2O3", "face": "(001)", "contact": "EuSi2"}, "method": "Our DFT code. The contact is strained by up to 7% to fit the semiconductor's face, in up to eight orientations. For each, the learned potential PET-MAD searches where the two crystals end and how their outer atoms lie. Cells are ranked by its interface energy plus its energy for straining 1 nm of the contact. The lowest four, of those within 0.4 J/m² of the lowest, are relaxed in r²SCAN with PAW at 480 eV. Each alternates semiconductor and contact, with no vacuum and two interfaces, which are searched separately. Unless the face is polar, its barrier is the mean of the two. The electrostatic potential in the semiconductor's middle places the bulk's HSE06 band edges against r²SCAN's Fermi level, and the result is the mean over the cells. A cell's k-mesh is shifted to leave out the zone's centre and its other high-symmetry points, so that r²SCAN's narrow gap holds the Fermi level back less. VASP supplied the edges' small steps from the k-mesh to the true extrema, and the valence edge's rise by spin–orbit coupling.", "check_against_measurements": {"summary": "This method failed its comparison with measurements on such contacts. Against published electron barriers of 28 contacts on ZnO and β-Ga₂O₃, it was 0.57 eV off (root mean square), and 0.28 eV too low on average. The difference between two contacts was 0.75 eV off, which is worse than the 0.25 eV of predicting none, as it makes barriers vary with the metal far more than measured ones do. Compounds and interface energies are unchecked. That comparison came before the search was made to favour stoichiometric faces, and a rerun of most of its cases was still worse than predicting none. The calculated gaps of ZnO and β-Ga₂O₃ are only 2.50 and 4.19 eV, against a measured 3.35 (as quoted in Allen's thesis, University of Canterbury, 2008) and 4.88 (as quoted by Mock et al., Physical Review B 96, 245205, 2017), so hole barriers are probably too low. So these values are this method's, and aren't known to be a real contact's.", "properties": {}}, "no_result": "1 of its 1 cells gave no result, as their electrons didn't reach self-consistency, their distances or energies were impossible, or their runs were lost.", "run_times": ["structure search with the learned potential PET-MAD (207 atoms): 988 s on 16 vCPUs (AMD EPYC).", "r²SCAN relaxation in our DFT code (207 atoms): 989 s on 16 vCPUs (Intel Xeon).", "a step, with no result: 32,024 s on 16 vCPUs (Intel Xeon)."]}